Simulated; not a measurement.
{"formula": "Ti3Pd2Zn2", "space_group": "R-3m", "property": "Bader charges", "method": {"name": "r²SCAN, with Bader's analysis of the density", "program": "our DFT code", "known_error": "In our tests on over 100 crystals, our DFT code's and VASP's mean charges of an element differed by 0.01 e in the median, and by about 0.3 e at most, in perchlorates, where our DFT code's match a calculation with all the electrons."}, "notes": ["A Bader charge is not an oxidation state: in a salt it's usually smaller, and in an alloy it also counts how the atoms share the space.", "Our own script averages the atoms' charges, and gives any maximum of the density on a bond between two like atoms of a non-metal or metalloid to those atoms.", "Electrons between the atoms, as in an electride, count as an atom's unless the density has a maximum there."], "caution": "The crystal's structure or ground state is in some doubt; see the notes after the results.", "structure": {"cell": {"a": 4.395, "c": 18.855}, "sites": [["Ti", "3a", 0, 0, 0], ["Ti", "6c", 0, 0, 0.1347], ["Pd", "6c", 0, 0, 0.424], ["Zn", "6c", 0, 0, 0.2801]], "relaxed_in": "r²SCAN", "starting_structure": "a calculated one from the Alexandria database"}, "values": {"mean_charges_e": {"Ti": 1.08, "Pd": -1.32, "Zn": -0.29}, "mean_basin_volumes_Å3": {"Ti": 11.5, "Pd": 20.7, "Zn": 14.7}}, "ground_state": {"method": "r²SCAN", "program": "our DFT code", "energy_above_hull_meV_per_atom": 70, "magnetic_order": "antiferromagnetic"}, "notes_on_the_results": {"notes": ["The remaining notes are on the crystal's structure and ground state.", "Only some starts reach its moments, and DFT often gives such a metal moments that the real one lacks, so this one's may not be real.", "In its magnetic order, a distortion strains the crystal by up to 0.4% and shifts atoms by up to 0.02 Å, which is averaged out in the structure that is given."]}, "run_times": {"this_property": ["Our DFT code, r²SCAN single point with Bader charges (14 atoms, 432 k-points, spin-polarised): 73 s on 16 vCPUs (AMD EPYC)."]}}